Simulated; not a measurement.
{"what": "Modifying a surface, as before an etch: added HBr, on bare monoclinic HfO₂(-111)", "coverage": "1 HBr molecule in the cell, which is 0.8 per nm², or 1/3 for each (1×1) cell of the unreconstructed face", "series": "The coverage changes, through 1, 2, 4, 7, 9 and 14 in the cell.", "method": "Plane-wave PAW DFT in our DFT code, with a smooth cutoff centred on 570 eV, a Γ-centred 2×2 mesh, a dipole correction, and Gaussian smearing of 0.02 eV, extrapolated to zero. Slabs and gases were relaxed in r²SCAN+rVV10. RPBE, rev-vdW-DF2 and HSE06 are single points on the r²SCAN+rVV10 structures and lattice, and of those only rev-vdW-DF2 has dispersion. The cell keeps the untreated lattice, so a modified layer can be strained. Energies have no zero-point, thermal or spin–orbit terms, and none is a barrier. Each slab's energy had a search for lower electronic states, spin-polarised ones included (a lighter one in HSE06). Each gas is the lowest of a few shapes, in each functional's own lowest spin, which needn't be the measured ground state.", "starting_surface": "Hf₃₆O₇₂, over 131.0 Å². The slab was cut from the bulk crystal, with 3 trilayers, of which the lowest is held. Its back is bare and relaxed.", "search": "Basin hopping with short anneals, on the learned potentials PET-MAD-XS and PET-MAD-S (1.6), which have no spin, tried 4,821 structures, with the added atoms on the surface, in its bonds and beneath it. The lowest structures on like materials and with other added elements were also tried here, first on a learned potential. The surface's own atoms could move, but none was added or lost. A structure didn't count if a molecule had come off (but for a hydride that hydrogen bonds hold), if two like added atoms had bonded, if one lay among the held atoms, or if it stood over 6 Å above the starting top. DFT calculated 13 of them and relaxed 8, with PET-MAD-S choosing the optimiser's steps. The lowest in this cell needn't be the real surface's form, nor one that it can reach.", "known_errors": "This surface's values haven't been checked against measurements. On elemental metals, r²SCAN+rVV10 overbound 14 measured adatoms by a mean 12% of their bonds (0.41 eV), and RPBE erred by 5%. Against nine measured enthalpies of reactions among main-group gases, the bare electronic energies were off by a mean 2% (0.16 eV) in r²SCAN+rVV10, 8% in RPBE, 5% in rev-vdW-DF2 and 2% in HSE06. Against four of tungsten's fluorides, which also lack spin–orbit coupling, r²SCAN+rVV10 overbound by a mean 7% (0.9 eV). Removal energies haven't been checked against measurements, and aren't etch rates. They can jump by several eV between coverages, with how well the hole heals. Of about 1,600 whose remaining atoms another calculation also reached, a fifth were over 10% lower with the rest in its lowest known form. RPBE's removal energies can be far below the others'. In one test each on Si, TiN and HfO₂, relaxing the slabs in RPBE at its own volume raised them by 1, 5 and 19% (up to 0.65 eV), which closed under a fifth of that difference. A second search, twice as hard and from another seed, ended over 0.05 eV a cell above or below the first in 3 of 78 plain overlayers, and in 33 of 76 rebuilt layers. Those 33 differed by a median 3% of the mean reaction energy (0.04 eV), and four by over 10%. On the same structures and one k-point, VASP differed from our DFT code by a mean 0.7% in both 173 reaction energies (0.01 eV) and 100 removal energies (0.03 eV).", "lowest_structure_in_r²SCAN+rVV10": "The added atoms lie on the surface, and break none of its back bonds. Still whole: 0 of the 1 HBr.", "reaction_energies_eV (negative is downhill)": [{"reaction": "HBr(g) → HBr(surface, split or whole)", "mean_from_the_starting_surface": {"r²SCAN+rVV10": -2.31, "RPBE": -1.28, "rev-vdW-DF2": -1.98, "HSE06": -1.92}, "methods_on_its_sign": "they agree"}], "the_modified_layer": {"about": "All in r²SCAN+rVV10, as means over each group. For the surface's own atoms, two numbers are the values before and after the modification. Bonds are judged by distance. A back bond joins two of the starting surface's atoms, other than H and terminal groups, and counts as broken once it's 25% longer or another atom has gone into it. ICOHP (more negative for a stronger covalent bond, and not a bond energy) and the bond order ICOBI come from our DFT code's own, still provisional projection, and compare only between bonds of the same elements. Bader's charges are left out where their basins are in doubt. Löwdin's depend on the projection, and show only trends.", "added_atoms": [{"atoms": "1 Br, bonded to 1 Hf", "height_over_those_Å": 2.46, "Bader_charge_e": -0.7, "Löwdin_charge_e": -0.4, "Br–Hf": {"length_Å": 2.713, "ICOHP_eV": -3.39, "ICOBI": 0.58}}, {"atoms": "1 H, bonded to 1 O", "height_over_those_Å": 0.71, "Bader_charge_e": 0.6, "Löwdin_charge_e": 0.41, "H–O": {"length_Å": 0.966, "ICOHP_eV": -9.16, "ICOBI": 0.77}}], "lowest_and_highest_added_atom_over_the_starting_top_Å": [0.77, 1.15], "mean_distance_to_the_nearest_like_added_atom_Å": {"H": 11.87, "Br": 11.87}, "the_surface's_atoms": [{"atoms": "1 Hf, bonded to 1 Br of the added atoms", "rise_Å": 0.13, "Bader_charge_e": [2.69, 2.67], "change_of_Löwdin_charge_e": -0.07, "back_bonds_an_atom": {"before": 6.0, "kept": 6.0}, "kept_back_bonds": {"to": "O", "length_Å": [2.098, 2.15], "ICOHP_eV": [-4.89, -4.31], "ICOBI": [0.603, 0.525]}}, {"atoms": "1 O, bonded to 1 H of the added atoms", "rise_Å": 0.07, "Bader_charge_e": [-1.25, -1.3], "change_of_Löwdin_charge_e": -0.06, "back_bonds_an_atom": {"before": 2.0, "kept": 2.0}, "kept_back_bonds": {"to": "Hf", "length_Å": [1.968, 2.157], "ICOHP_eV": [-7.0, -4.35], "ICOBI": [0.949, 0.52]}}], "broken_back_bonds_in_the_cell": 0}, "levels_eV": {"about": "The edges are the highest filled and lowest empty levels on the mesh, from the vacuum over the top face. The whole slab's are often states of its untreated back. They are a thin slab's, which may be surface states, and aren't the bulk's ionisation energy or electron affinity.", "edges": {"r²SCAN+rVV10": {"before": {"whole_slab": [-6.84, -2.36]}, "after": {"whole_slab": [-6.89, -2.52]}}, "HSE06": {"before": {"whole_slab": [-7.53, -1.91]}, "after": {"whole_slab": [-7.41, -2.08]}}}, "rise_of_the_vacuum_level_over_the_held_atoms'_potential": {"r²SCAN+rVV10": 0.15, "RPBE": 0.17, "rev-vdW-DF2": 0.14, "HSE06": 0.16}}, "other_structures": {"others_that_r²SCAN+rVV10_relaxed_to_within_0.01_to_0.2_eV_a_cell": 3, "some_with_other_sites_or_bonds (which needn't be the next lowest)": [{"r²SCAN+rVV10_energy_above_this_one_eV_a_cell": 0.05, "added_atoms": "1 Br bonded to 2 Hf; 1 H bonded to 1 O. Broken bonds of the surface's own: 0."}, {"r²SCAN+rVV10_energy_above_this_one_eV_a_cell": 0.55, "added_atoms": "1 Br bonded to 1 Hf; 1 H bonded to 1 O. Broken bonds of the surface's own: 1."}]}, "structure": {"about": "Relaxed in r²SCAN+rVV10, in Cartesian Å, and without its 63 deepest atoms.", "cell": [[11.87, 0.0, 0.0], [-4.945, 11.033, 0.0], [0.0, 0.0, 28.0]], "added": ["Br 2.32 6.82 11.92", "H 0.94 9.24 11.55"], "others": ["O 1.01 9.90 10.84", "O 6.63 6.28 10.79", "O 0.32 2.63 10.77", "O -2.33 5.37 10.31", "O 3.28 1.67 10.30", "O 3.97 9.09 10.26", "O -1.70 9.01 10.23", "O 9.49 1.61 10.21", "O 4.06 5.20 10.03", "Hf 5.09 7.14 9.93", "O 5.73 1.42 9.89", "O 6.39 8.86 9.88", "Hf -1.19 3.52 9.86", "O 0.09 5.20 9.80", "Hf -0.60 10.87 9.80", "O 6.52 3.77 9.61", "Hf 4.50 3.22 9.60", "Hf 5.15 10.61 9.60", "O 0.25 0.14 9.58", "Hf -1.13 6.91 9.56", "Hf 2.04 5.72 9.46", "Hf 1.40 1.83 9.35", "Hf 7.68 5.47 9.35", "Hf -3.60 9.37 9.33", "Hf 7.62 2.00 9.32", "O 0.81 7.56 9.30", "Hf 2.18 9.07 9.21", "O 2.41 3.71 8.86", "O -3.15 7.38 8.84", "O 8.04 0.00 8.81", "O 3.24 7.26 8.64", "O 8.85 3.57 8.61", "O -2.34 10.93 8.60", "O 6.03 6.46 8.30", "O 0.46 10.16 8.29", "O -0.26 2.76 8.27", "O 4.51 2.87 7.64", "O 5.18 10.25 7.63", "O -1.15 6.51 7.61", "O 1.63 5.60 7.28", "O -3.99 9.29 7.28", "O 7.22 1.93 7.27", "O 2.44 9.18 7.05", "O 1.76 1.84 7.05", "O 8.02 5.53 7.04"]}, "run_times": ["r²SCAN+rVV10 relaxation of the starting surface in our DFT code, with other functionals' single points (108 atoms): 774 s on 16 vCPUs (AMD EPYC).", "r²SCAN+rVV10 relaxations of a gas in our DFT code, with other functionals' single points (2 atoms): 320 s on 8 vCPUs (AMD EPYC).", "relaxations with the treatment undone, on the learned potential PET-MAD-S (1.6): 42 s on 16 vCPUs (AMD EPYC 9755).", "HSE06 single points in our DFT code, from r²SCAN+rVV10's states, 2 runs (108 to 110 atoms): 61 to 64 s each on one H200.", "basin hopping on the learned potentials PET-MAD-XS and PET-MAD-S (1.6), 2 runs (110 atoms): 1,022 to 1,668 s each on 16 vCPUs (AMD EPYC).", "r²SCAN+rVV10 relaxations of a coverage's candidates in our DFT code, with other functionals' single points (110 atoms): 5,938 s on 16 vCPUs (Intel Xeon).", "relaxations with a learned potential, and not DFT, 2 runs (110 atoms): 1 to 2 s each on one shared H100.", "a look for atoms to remove, on the learned potential PET-MAD-S (1.6): 1 s on 16 vCPUs (Intel Xeon)."]}